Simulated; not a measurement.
{"film": "amorphous Ga₂O₃", "guest": "Ta", "charge": "+1", "method": "Plane-wave PAW DFT in our DFT code, at Γ, in fixed periodic cells with one added atom of the guest. Many starts were proposed by a learned potential, and r²SCAN found every structure here, with a cutoff of 330 eV, coarse grids and a held total spin. Energies are single points at those structures, with a free spin and the program's search for lower electronic states, in r²SCAN, r²SCAN+rVV10 and PBEsol at 570 eV, and in HSE06 and DD-PBE0 at 510 eV. (The cutoffs are smooth, and the program's warnings quote their upper ends, 10% higher.) Another method may prefer another site, spin or path than r²SCAN's. DD-PBE0 is PBE0 with 1/ε∞ of exact exchange, here 0.29. A full shell with a wide gap was tested for a magnetic state only in r²SCAN. There is no spin–orbit coupling, and no thermal or zero-point term. A cell's highest filled and lowest empty Kohn–Sham levels are given where they lie at the guest, shifted for its images, which can put them outside the gap.", "cells": "The film is modelled by 6 periodic cells, with no surface, which were chosen from 8 for a low energy and a wide gap. First the learned potential PET-MAD-S 1.6 quenched them from the melt at a median rate of about 50 K/ps, with springs to keep hot anions from pairing. r²SCAN, in an earlier build of our DFT code, then aged each by keeping whichever of over 100 local disturbances lowered it, and r²SCAN+rVV10 relaxed it to zero stress. This record uses 2 of them.", "check_against_measurements": "This film and charge haven't been checked. In the method's main check, which it missed, singly charged ions' barriers in SiO₂ and As₂Se₃ were about a quarter too low. Six looser comparisons were from 56% too low to 31% too high, and four disputed or doubtful measurements were missed by factors of 2 to 9.", "known_errors": "Cells' barriers scatter by a median 21% of their mean. A missed chain leaves a barrier too high, and a missed site too low. Searched twice as hard from another seed, 11 barriers under 2.8 eV moved by a mean of 7% (37% at worst). Higher ones are usually too high: 11 moved by a mean of 12% (39% at worst), mostly downwards. The RPA, at r²SCAN's structures, differed from 113 full shells' barriers by a mean of 4%, and VASP's r²SCAN from 14 barriers by 1%. In cells four times as large, 9 barriers at charge +1 moved by a mean of 1.4%, and 3 other saddles weren't found again. Real films have rarer and deeper traps, and other defects, than a few small cells do.", "film_alone": {"atoms_in_a_cell": {"Ga": 42, "O": 63}, "density_g_per_cm3": 5.33, "r²SCAN_permittivity_at_Γ_as_a_median_of_three_cells": {"static": 11.27, "optical": 3.47}, "gap_at_Γ_eV": {"r²SCAN": 2.6, "r²SCAN+rVV10": 2.55, "PBEsol": 1.95, "HSE06": 3.78, "DD-PBE0": 4.93}}, "definitions": "A cell's barrier is the highest top on the lowest chain of hops found that takes the guest from its lowest site to a site at least 10 Å away, and counts from the lowest site. The search, in r²SCAN, pulled the guest from the low sites in many directions, ran elastic bands between some of them, converged the saddles that mattered, and relaxed to both sides of each. The other methods were run only at the first site and r²SCAN's one or two highest tops, so they can miss their own highest. It's that atom's own barrier, with no field and no other defect. The charge is the whole cell's, and the barrier has no correction for its images. The film's strain energy is that of its atoms as they stand, with the guest taken away, over the untouched film. Its lasting change compares the last site with the first, each emptied and relaxed. Two of the film's atoms count as bonded up to 0.33 Å over their covalent radii's sum, unless both are Si, Ge, B or P and they share two or more N, O or C neighbours. A bond is listed as broken or made only if their distance also changes by over 0.5 Å, and a metal's contacts with metals, Si or Ge aren't listed.", "this_charge's_mean_energy_over_the_stablest_at_mid-gap_eV": {"HSE06": 3.81}, "mean_barrier_eV": {"r²SCAN": 5.46, "r²SCAN+rVV10": 5.42, "PBEsol": 5.2, "HSE06": 5.49, "DD-PBE0": 5.53}, "methods_spread_percent_of_r²SCAN's": 6, "methods_agree_on_the_cells'_order": true, "rates": {"about": "log₁₀ of the rate a second of such a move, from each method's mean barrier, with an assumed prefactor of 10¹³ a second, no field, and the film and the charge unchanged. An error of 0.2 eV is 1.5 powers of ten at 400 °C.", "100 °C": {"r²SCAN": -60.7, "r²SCAN+rVV10": -60.2, "PBEsol": -57.2, "HSE06": -61.1, "DD-PBE0": -61.7, "r²SCAN's_slowest_and_fastest_cells": [-65.2, -56.2]}, "400 °C": {"r²SCAN": -27.9, "r²SCAN+rVV10": -27.6, "PBEsol": -25.9, "HSE06": -28.1, "DD-PBE0": -28.4, "r²SCAN's_slowest_and_fastest_cells": [-30.4, -25.4]}}, "by_cell": {"cell 1": {"search": "826 pulls and 29 bands met 573 sites and 62 converged saddles, in 47,366 force calls, of which the last 10,192 gained little or nothing. It had gone on from a lower site that was found after it first ended.", "barrier_eV": {"r²SCAN": 5.79, "r²SCAN+rVV10": 5.78, "PBEsol": 5.8, "HSE06": 5.67, "DD-PBE0": 5.63}, "r²SCAN": {"lowest_site": {"film's_bonds_changed": {"broken": {"Ga–O": 11}, "made": {"Ga–O": 6}}, "neighbours_Å": "O 1.87, O 1.87, O 1.94, O 1.98, O 2.01", "guest's_Bader_charge_e": 2.97, "cell's_moment_μB": 0, "lowest_empty_level": {"over_the_film's_valence_edge_eV": 3.92, "share_on_the_guest": 0.51}, "film's_strain_energy_eV": 12.03, "atoms_within_3.6_Å_of_the_guest_xyz": "O -1.70 -0.70 -0.33; O 1.24 -0.90 -1.08; O 0.15 1.34 1.39; O 0.62 -1.16 1.48; O -0.12 1.69 -1.09; Ga -0.37 2.92 0.39; Ga 1.40 -2.74 0.62; O -0.36 -3.17 0.01; Ga -0.40 -0.99 3.05; O -2.11 -0.36 2.46; Ga -1.73 -2.63 -1.14; Ga -1.57 2.17 -2.28; Ga 2.58 -0.73 -2.31; O -2.22 2.70 0.78"}, "highest_top": {"distance_from_the_lowest_site_Å": 6.1, "film's_bonds_changed_since_then": {"broken": {"Ga–O": 16}, "made": {"Ga–O": 16}}, "neighbours_Å": "O 1.87, O 1.89, O 1.93, O 1.97, O 2.18, O 2.58", "guest's_Bader_charge_e": 2.99, "cell's_moment_μB": 0, "film's_strain_energy_eV": 18.87, "atoms_within_3.6_Å_of_the_guest_xyz": "O 1.11 0.58 1.39; O 1.08 0.53 -1.45; O -0.93 1.65 -0.35; O 0.00 -1.97 -0.03; O -1.72 0.04 1.34; O -1.41 -0.31 -2.14; O 2.70 -1.29 0.23; Ga 1.03 2.38 -1.70; Ga -2.06 1.60 -1.94; Ga 1.32 2.39 1.82; Ga 1.78 -2.89 0.37; Ga -1.41 -3.10 0.32; Ga -2.98 1.42 0.97; Ga 2.74 -0.67 2.11; O 1.58 -2.25 2.26"}, "hops": [{"top_eV": 5.06, "neighbours_at_the_top_Å": "O 1.87, O 1.93, O 1.97, O 1.99, O 2.14, O 2.46, O 2.92", "next_site_eV": 4.03, "neighbours_there_Å": "O 1.86, O 1.93, O 1.99, O 2.02, O 2.21, O 2.26, O 2.91", "guest_moves_Å": 4.7, "film's_largest_move_Å": 2.1, "lesser_sites_passed": 4}, {"top_eV": 5.44, "neighbours_at_the_top_Å": "O 1.90, O 2.02, O 2.06, O 2.06, O 2.06, O 2.10, O 2.64", "next_site_eV": 2.76, "neighbours_there_Å": "O 1.84, O 1.96, O 1.99, O 2.05, O 2.10, O 2.12", "guest_moves_Å": 2.8, "film's_largest_move_Å": 2.9, "lesser_sites_passed": 5}, {"top_eV": 5.79, "neighbours_at_the_top_Å": "O 1.87, O 1.89, O 1.93, O 1.97, O 2.18, O 2.58", "next_site_eV": 3.62, "neighbours_there_Å": "O 1.90, O 1.93, O 1.99, O 2.02, O 2.05, O 2.14", "guest_moves_Å": 0.5, "film's_largest_move_Å": 4.2, "lesser_sites_passed": 3}, {"top_eV": 5.73, "top_is": "the highest point of a pull or a band, as no saddle converged", "neighbours_at_the_top_Å": "O 1.90, O 1.94, O 2.01, O 2.05, O 2.05, O 2.26", "next_site_eV": 2.25, "neighbours_there_Å": "O 1.77, O 1.97, O 2.02, O 2.10, O 2.11, O 2.12", "guest_moves_Å": 1.6, "film's_largest_move_Å": 1.6, "lesser_sites_passed": 1}, {"top_eV": 3.88, "neighbours_at_the_top_Å": "O 1.86, O 1.89, O 1.93, O 1.98, O 2.06, O 2.53, O 2.71", "next_site_eV": 3.08, "neighbours_there_Å": "O 1.87, O 1.93, O 1.96, O 2.00, O 2.02, O 2.10", "guest_moves_Å": 1.6, "film's_largest_move_Å": 2.5, "lesser_sites_passed": 4}, {"top_eV": 4.58, "neighbours_at_the_top_Å": "O 1.82, O 1.89, O 1.96, O 1.97, O 2.01, O 2.71, O 2.88", "next_site_eV": 2.83, "neighbours_there_Å": "O 1.86, O 1.98, O 2.00, O 2.01, O 2.10, O 2.12", "guest_moves_Å": 1.6, "film's_largest_move_Å": 3.3, "lesser_sites_passed": 2}], "film's_bonds_changed_at_the_end": {"broken": {"Ga–O": 28}, "made": {"Ga–O": 27}}, "lasting_change_in_the_film_eV": 4.89}}, "cell 2": {"search": "342 pulls and 14 bands met 281 sites and 19 converged saddles, in 18,659 force calls, of which the last 2,247 gained little or nothing.", "barrier_eV": {"r²SCAN": 5.13, "r²SCAN+rVV10": 5.06, "PBEsol": 4.61, "HSE06": 5.31, "DD-PBE0": 5.44}, "r²SCAN": {"lowest_site": {"film's_bonds_changed": {"broken": {"Ga–O": 18}, "made": {"Ga–O": 12}}, "neighbours_Å": "O 1.81, O 1.84, O 1.90, O 2.05, O 2.06", "guest's_Bader_charge_e": 2.9, "cell's_moment_μB": 0, "film's_strain_energy_eV": 13.06, "atoms_within_3.6_Å_of_the_guest_xyz": "O 1.71 0.39 -0.47; O -0.92 1.54 0.41; O 0.37 -0.64 1.75; O -0.86 -1.86 -0.12; O -0.69 -0.17 -1.93; Ga -1.53 1.57 2.11; Ga -2.26 -1.71 1.14; O 0.30 2.53 -1.80; Ga -1.93 -1.62 -1.95; O -2.42 -0.10 2.08; Ga 0.06 1.16 -3.00; Ga 1.12 -2.27 2.08; Ga 3.27 -0.52 0.13; O 2.63 -2.05 1.03; O 1.76 2.98 0.60; O -3.28 -1.29 -0.62"}, "highest_top": {"distance_from_the_lowest_site_Å": 0.8, "film's_bonds_changed_since_then": {"broken": {"Ga–O": 9}, "made": {"Ga–O": 11}}, "neighbours_Å": "O 1.80, O 1.83, O 1.86, O 2.32, O 2.34, O 2.83", "guest's_Bader_charge_e": 2.89, "cell's_moment_μB": 0, "film's_strain_energy_eV": 15.53, "atoms_within_3.6_Å_of_the_guest_xyz": "O 1.66 -0.46 -0.54; O -0.47 1.72 -0.39; O -0.99 -1.34 -0.83; O 0.46 -0.42 2.23; O -2.03 0.34 1.11; O 0.45 0.27 -2.78; Ga -1.51 2.15 1.10; Ga -2.57 -1.23 0.26; O -1.60 -2.17 1.74; O -0.13 2.31 2.34; Ga 1.51 -1.93 2.42; O 0.63 -3.43 0.21; O 3.21 0.94 1.02; Ga 3.46 -0.16 -0.54; Ga -0.37 -3.21 -1.41"}, "hops": [{"top_eV": 5.13, "top_is": "the highest point of a pull or a band, as no saddle converged", "neighbours_at_the_top_Å": "O 1.80, O 1.83, O 1.86, O 2.32, O 2.34, O 2.83", "next_site_eV": 1.13, "neighbours_there_Å": "O 1.83, O 1.85, O 1.91, O 1.95, O 2.06", "guest_moves_Å": 0.7, "film's_largest_move_Å": 2.3, "lesser_sites_passed": 13}, {"top_eV": 3.72, "neighbours_at_the_top_Å": "O 1.81, O 1.91, O 1.95, O 2.02, O 2.03, O 2.70", "next_site_eV": 1.17, "neighbours_there_Å": "O 1.81, O 1.90, O 1.96, O 2.09, O 2.20, O 2.31", "guest_moves_Å": 1.9, "film's_largest_move_Å": 2.1, "lesser_sites_passed": 2}, {"top_eV": 4.87, "neighbours_at_the_top_Å": "O 1.81, O 1.86, O 1.95, O 1.97, O 2.08", "next_site_eV": 1.17, "neighbours_there_Å": "O 1.83, O 1.90, O 1.91, O 1.99, O 2.11", "guest_moves_Å": 3.0, "film's_largest_move_Å": 3.1, "lesser_sites_passed": 10}, {"top_eV": 4.72, "neighbours_at_the_top_Å": "O 1.90, O 2.00, O 2.01, O 2.06, O 2.09, O 2.17, O 2.33", "next_site_eV": 2.3, "neighbours_there_Å": "O 1.80, O 1.86, O 1.96, O 2.00, O 2.09, O 2.34", "guest_moves_Å": 4.0, "film's_largest_move_Å": 2.7, "lesser_sites_passed": 8}, {"top_eV": 4.96, "top_is": "the highest point of a pull or a band, as no saddle converged", "neighbours_at_the_top_Å": "O 1.86, O 1.94, O 2.05, O 2.06, O 2.09, O 2.22", "next_site_eV": 1.73, "neighbours_there_Å": "O 1.86, O 1.89, O 1.89, O 2.03, O 2.19, O 2.43", "guest_moves_Å": 1.8, "film's_largest_move_Å": 2.2, "lesser_sites_passed": 4}, {"top_eV": 3.72, "top_is": "the highest point of a pull or a band, as no saddle converged", "neighbours_at_the_top_Å": "O 1.85, O 1.90, O 1.93, O 2.01, O 2.04, O 2.72", "next_site_eV": 3.09, "neighbours_there_Å": "O 1.86, O 1.88, O 1.89, O 2.00, O 2.04", "guest_moves_Å": 1.7, "film's_largest_move_Å": 1.4}], "film's_bonds_changed_at_the_end": {"broken": {"Ga–O": 42}, "made": {"Ga–O": 44}}, "lasting_change_in_the_film_eV": 1.19}}}, "doubts": ["Some of these results are doubtful; see the notes after them."], "notes_on_the_results": {"doubts": ["At the lowest site in cell 1, in r²SCAN, r²SCAN+rVV10, PBEsol, HSE06 and DD-PBE0, an electron lies in the film, away from the guest.", "At the lowest site in cell 1, the program questions the state or energy in HSE06 and DD-PBE0 (gap_may_close).", "At the highest top in cell 1, in r²SCAN, r²SCAN+rVV10, PBEsol, HSE06 and DD-PBE0, an electron lies in the film, away from the guest.", "In cell 1 the guest leaves the film damaged, so a lower way probably exists, which may be a collective one.", "In the single step over the highest top in cell 1, one of the film's atoms moves 0.8 Å, and the guest only 0.1 Å. That may be what frees the guest, or a lower chain may avoid it.", "At the highest top in cell 2, in r²SCAN, r²SCAN+rVV10, PBEsol, HSE06 and DD-PBE0, an electron lies in the film, away from the guest.", "The highest top in cell 2 is the highest point of a pull or a band, as no saddle converged, so it's rough, and more often too high than too low.", "In cell 2 the guest leaves the film damaged, so a lower way probably exists, which may be a collective one."]}, "run_times": ["further relaxations at one charge, in r²SCAN at the searches' cutoff, in our DFT code, 2 runs (106 atoms): 83 to 103 s each on one H100.", "a stretch of the search for hops, in r²SCAN at the searches' cutoff, in our DFT code, 8 runs (106 atoms): 341 to 2,024 s each on one H100.", "searches for saddles and their ends with a learned potential, and not DFT, 6 runs (106 atoms): 314 to 1,008 s each on one shared H100.", "bands that could complete a lower chain, in r²SCAN at the searches' cutoff, in our DFT code, 2 runs (106 atoms): 37 to 73 s each on one H100.", "relaxations of the film with the guest taken out, in r²SCAN at the searches' cutoff, in our DFT code, 3 runs (105 atoms): 643 to 1,172 s each on 4 vCPUs (AMD EPYC 9755).", "single points in r²SCAN, with the search for lower states, in our DFT code, 9 runs (105 to 106 atoms): 92 to 1,458 s each on 8 vCPUs (AMD EPYC 9755).", "single points in r²SCAN, then r²SCAN+rVV10, then PBEsol, with the search for lower states, in our DFT code, 6 runs (106 atoms): 161 to 242 s each on 8 vCPUs (AMD EPYC 9755).", "single points in HSE06, then DD-PBE0, with the search for lower states, in our DFT code, 6 runs (106 atoms): 28 to 51 s each on one H100."]}